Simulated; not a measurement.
{"formula": "ZnGeAs2", "space_group": "R3m", "property": "optical response and colour of a metal", "method": {"name": "r²SCAN", "program": "dft", "known_error": "In our tests on 21 metals, its reflectance near 633 nm missed the measured one by 4 percentage points in the median, but by 19 to 28 in copper, TiN and AuAl₂, and in an earlier test by 38 in VN."}, "notes": ["The spectrum is that of independent particles, without local fields or spin–orbit coupling. The free electrons' damping isn't calculated, but taken as 0.1 eV. The transitions between bands are smeared by 0.1 eV, and their lifetimes, which would smooth peaks and dips, are left out.", "A reflectance is a flat surface's at normal incidence, and the colour is that of its mirror reflection in daylight. They and ε are means over polarisations. The film is free-standing and has that mean ε, and the sunlight is AM1.5G. The sphere is far smaller than the wavelength, and a value for a range is a mean over photon energy. The dip is the lowest clear local minimum from 390 to 750 nm, and its place is only rough.", "The lowest plasmon is taken as the first energy at which ε₁ rises through zero with an ε₂ under 2, or under 5 if that zero is sharp. The strongest peak of energy loss can lie far higher. Over 8 eV ε₁ often grazes zero, so the plasmon can be many eV wide, and another zero could have counted. Its energy hasn't been tested against measurement."], "values": {"unscreened_plasma_energy_of_free_electrons_eV": 1.68, "least_unscreened_plasma_energy_over_polarisations_eV": 1.36, "polarisation_of_plasmon_and_onset": "across c", "lowest_plasmon_eV": 16.46, "interband_onset_eV": null, "reflectance_percent": {"450 nm": 37, "550 nm": 33, "633 nm": 31, "650 nm": 31}, "permittivity_at_633_nm": {"ε1": 9.8, "ε2": 5.3}, "dip_in_reflectance": {"wavelength_nm": 690, "reflectance_percent": 31}, "interband_ε2": {"0.5 eV": 9.0, "0.75 eV": 6.4, "1 eV": 7.8, "1.25 eV": 7.0, "1.5 eV": 7.9, "2 eV": 5.2, "3 eV": 9.7, "5 eV": 17}, "colour_CIELAB": {"L*": 64, "a*": 0, "b*": -5, "C*": 5}, "sunlight_absorbed_by_an_opaque_piece_percent": 66, "daylight_through_a_10_nm_film_percent": 49, "width_of_hyperbolic_range_eV": 0.0, "absorption_of_a_small_sphere_in_water_um2_per_um3": {"400 to 700 nm": 6.3, "700 to 1350 nm": 4.8}, "mean_interband_ε2_from_800_to_2500_nm": 7.4}, "structure": {"cell": {"a": 4.02, "c": 19.518}, "sites": [["Zn", "3a", 0, 0, 0], ["Ge", "3a", 0, 0, 0.4839], ["As", "3a", 0, 0, 0.362], ["As", "3a", 0, 0, 0.8699]], "relaxed_in": "r²SCAN", "starting_structure": "a calculated one from the Materials Project"}, "ground_state": {"method": "r²SCAN", "program": "dft", "energy_above_hull_meV_per_atom": 72, "magnetic_order": "none"}, "notes_on_the_results": {"notes": ["The free electrons' plasma energy is 1.68 eV (1.8 across c and 1.4 along c). The plasmon is given for light polarised across c, where the crystal conducts best. That polarisation's ε₁ first rises through zero at 0.58 eV, but with an ε₂ of 11 that is too damped to count as a plasmon. The lowest zero that is sharp, or has little loss, is the plasmon at 16.46 eV.", "Up to 8 eV, the mean ε₂ of the transitions between bands has a local peak of 18 at 4.2 eV. For light polarised across c, the ε₂ of the transitions between bands is already over 1 at 0.3 eV, the lowest energy that is looked at, so no onset is given. A clear window, in which it stays under 1 just above the plasmon, is looked for only where the plasmon lies under 5 eV.", "At 633 nm, depending on the polarisation, it reflects 29% across c and 36% along c, a contrast of 7 points.", "Between 0.5 and 5 eV, a small sphere of it in water absorbs with its most prominent peak at 0.64 eV, where its cross-section for each volume is 4.0 μm² per μm³ and ε is 2.0 + 9.5i for the polarisation that absorbs most. By 5 eV that cross-section has risen further, to 31. The sphere's plasmon needs ε₁ near −3.5 and a small ε₂.", "From 0.33 eV to 0.57 eV, ε₁ is negative for one polarisation and positive for another, and that is the widest of several such stretches. But to count as hyperbolic it has to be larger in size than ε₂ in both, and no such range is 0.05 eV wide. Within that stretch it comes nearest at 0.39 eV, where ε is −12 + 20i across c and 4.7 + 7.6i along c.", "The remaining notes are on the crystal's structure and ground state.", "The crystal lies 72 meV per atom above another structure of this formula, a measured one (COD 2310650) in space group I-42d."]}, "run_times": {"this_property": ["r²SCAN single point with independent-particle optics (4 atoms, 864 k-points, 27 empty bands): 21 min on 4 vCPUs (AMD EPYC)."]}}